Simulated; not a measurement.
{"formula": "Pd(BF4)F", "space_group": "P4/n", "property": "altermagnetism and spin splitting", "method": {"name": "r²SCAN", "program": "dft", "known_error": "Its classing of a given order agreed with a second analysis for all 137 antiferromagnets in our tests, so it is as sure as the calculated order and structure."}, "notes": ["The remaining notes are on the crystal's structure and ground state.", "r²SCAN can choose the wrong magnetic order, or give one to a crystal that really has none."], "caution": "The crystal's structure or ground state is in some doubt; see the notes after the results.", "values": {"is_altermagnet": false, "largest_spin_moment_within_a_sphere_μB": 1.35}, "structure": {"origin_choice": 2, "cell": {"a": 6.504, "c": 4.145}, "sites": [["Pd", "2c", 0.25, 0.25, 0.183], ["B", "2a", 0.25, 0.75, 0], ["F", "2c", 0.25, 0.25, 0.6833], ["F", "8g", 0.0876, 0.6827, 0.8041]], "relaxed_in": "r²SCAN", "starting_structure": "a calculated one, made by putting other elements into a structure from the Materials Project or the Crystallography Open Database and relaxing it with the learned potential PET-OMat"}, "ground_state": {"method": "r²SCAN", "program": "dft", "energy_above_hull_meV_per_atom": 0, "magnetic_order": "antiferromagnetic"}, "notes_on_the_results": {"notes": ["In the calculated order, spins are opposed in all of the Pd–Pd pairs at 4.14 Å and in half at 4.84 Å. The real crystal's pattern can be another.", "It isn't an altermagnet, since a translation takes one spin's atoms to the other's, which makes the two spins' bands the same at every k-point. None of the orders that were searched is one.", "The remaining notes are on the crystal's structure and ground state.", "Without a U, the gap in r²SCAN of a compound with moments on an open d shell can be several times too narrow."]}}